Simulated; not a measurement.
{"formula": "Sc2Mo3O12", "space_group": "Pbcn", "property": "doping limits", "method": {"name": "r²SCAN supercells of the charged native defects, at one k-point, corrected for their size, and set against HSE06's band edges", "program": "VASP 6.6.1, with our DFT code for the band edges and the permittivity, and pydefect 0.10.1 for the correction", "known_error": "Where two crystals' limits differed by 0.75 eV or more, the one with the lower value had reached the higher measured carrier density in 26 of 26 p-type pairs, mostly against three oxides, and 36 of 47 n-type ones, and in wide gaps the limits can be too hopeful by 0.7 eV or more."}, "notes": ["The limits are from vacancies of Sc, Mo and O; the vacancy of a whole MoO₄ ion; interstitial Sc, Mo and O; the antisites O on Sc, O on Mo, Sc on O, Mo on O, Mo on Sc and Sc on Mo. Of the sites of O, only three were calculated. Net charges are in brackets, with any spin. With its electrons paired, each is taken at its usual charges, or, if it has none, at growing charges of both signs, up to one that is too great for it, and beyond 4 only as far as its ions' full charges lead. Unpaired electrons are tried where one of those states has a level for them. A listed state needn't be the defect's stable one anywhere in the gap, and at a high charge may include carriers that the host traps beside it. No molecular ion was calculated as an interstitial. The supercell has 68 atoms, and its images lie 9.6 Å apart. There, at one mean-value k-point, away from Γ, VASP relaxed 126 defect structures with PBEsol, and then, with r²SCAN, each defect's best at each charge that it held. A relaxation stops, often at its first step in the second functional, once it is predicted to gain under 4 meV more in the first or 8 meV in the second, and that gain is counted. One that runs out of steps may have up to 50 meV left. The size correction (after Kumagai and Oba) uses a static permittivity of 8.4 to 9.1 by axis.", "A limit is the Fermi level at which the first of these native defects costs nothing, and says nothing of whether a dopant dissolves or is shallow.", "Aligned by the mean electrostatic potential, HSE06's valence-band top lies 0.69 eV below r²SCAN's, and its conduction-band bottom 0.40 eV above r²SCAN's, whose gap is 4.06 eV with the supercell's settings. HSE06 can make a gap this wide too narrow, and both limits too hopeful. In our tests the limits were up to 0.7 eV too hopeful in main-group oxides and nitrides, and the gaps fell shortest in salts, while those of titanates and a tantalate were about right. The chemical potentials are bounded by the crystal's competing phases, calculated in our DFT code with r²SCAN at 0 K, and by O₂ at 1000 K and 1 bar, with free energies from CODATA and the NIST-JANAF tables. Any lower form of its own formula is ignored.", "The remaining notes are on the crystal's structure and ground state.", "In a wide-gap oxide of Ti, V, Nb, Ta, Mo or W, the gap in r²SCAN is typically 0 to 15% below the measured edge of absorption, by our tests."], "caution": "Some of these results are doubtful; see the notes after them.", "values": {"host_band_gap_eV": 5.14, "p_type_limit_above_valence_band_eV": null, "n_type_limit_below_conduction_band_eV": 0.1, "growth_for_these_limits": "the best for each doping", "are_only_lower_bounds": true}, "structure": {"cell": {"a": 13.296, "b": 9.591, "c": 9.686}, "sites": [["Sc", "8d", 0.119, 0.2492, 0.0349], ["Mo", "4c", 0, 0.9753, 0.25], ["Mo", "8d", 0.1447, 0.3968, 0.3804], ["O", "8d", 0.0275, 0.3231, 0.4225], ["O", "8d", 0.0592, 0.13, 0.8749], ["O", "8d", 0.0909, 0.0824, 0.1706], ["O", "8d", 0.1402, 0.4216, 0.9074], ["O", "8d", 0.1709, 0.3638, 0.2049], ["O", "8d", 0.2386, 0.3226, 0.4859]], "relaxed_in": "r²SCAN", "starting_structure": "a calculated one from the Materials Project"}, "ground_state": {"method": "r²SCAN", "program": "our DFT code", "energy_above_hull_meV_per_atom": 0, "magnetic_order": "none"}, "notes_on_the_results": {"notes": ["p-type limit: not settled, since a calculation gave no energy for interstitial Mo (6+) and the atoms didn't settle around one form of Sc on O (5+), which might pin first. The structures that did settle put it at 1.81 eV or more, counted from the valence-band top into the gap. With the Fermi level at that value, Mo on Sc (3+) and interstitial Sc (3+) cost nothing. This is with chemical potentials, counted from the elements at 0 K, of −8.30 eV for Sc, −5.18 eV for Mo and −1.10 eV for O, in equilibrium with O₂ gas at 1000 K and 1 bar.", "In that growth, with the Fermi level at the valence-band top, the formation energies, in the order in which the donors would pin it, are −5.42 eV for Mo on Sc (3+), −5.42 eV for interstitial Sc (3+), −3.52 eV for Mo on Sc (2+, spin 1/2), −3.28 eV for the O vacancy (2+), −3.02 eV for the MoO₄ vacancy (2+), −6.73 eV for Sc on O (5+), −5.32 eV for Sc on O (4+, spin 1/2), −2.05 eV for interstitial Sc (2+, spin 1/2), −1.38 eV for Sc on O (3+), −1.39 eV for Mo on O (5+, spin 1/2), −1.65 eV for Mo on O (6+), −0.57 eV for Mo on O (4+, spin 1), 0.23 eV for the O vacancy (+, spin 1/2), 1.18 eV for Mo on O (3+, spin 3/2), 2.01 eV for Sc on O (2+, spin 1/2), 4.62 eV for O on Mo (4+), 4.47 eV for O on Mo (3+, spin 1/2), 4.00 eV for Mo on O (2+, spin 1), 4.21 eV for O on Mo (2+, spin 1), 5.47 eV for O on Mo (+, spin 3/2), 6.08 eV for Sc on O (+, spin 1), 7.38 eV for Mo on O (+, spin 1/2) and 7.48 eV for O on Sc (+, spin 1). Where a defect costs more at a greater charge, by these energies it never takes that charge with the Fermi level in the gap. For a lower form of O on Sc (+, spin 1), a lower form of Mo on O (4+, spin 1), a lower form of Mo on O (6+) and Mo on O (8+) there is only a rough estimate from PBEsol, by which each would pin the Fermi level later. Mo on Sc (3+) has 6 O at 1.85 to 1.95 Å, where Sc had 6 O at 2.07 to 2.11 Å.", "n-type limit: 0.10 eV, counted from the conduction-band bottom into the gap. With the Fermi level there, interstitial O (2−) costs nothing. By HSE06's edges that is too near the edge to tell whether n-type doping is hindered. This is in the growth that favours n-type doping most, with chemical potentials, counted from the elements at 0 K, of −6.11 eV for Sc, −1.62 eV for Mo and −2.36 eV for O, in equilibrium with solid MoO₂ from the Materials Project and solid Sc₂O₃ from the Materials Project.", "In that growth, with the Fermi level at the conduction-band bottom, the formation energies, in the order in which the acceptors would pin it, are −0.20 eV for interstitial O (2−), 0.04 eV for the Sc vacancy (3−), 1.46 eV for Sc on Mo (3−), 8.84 eV for the Mo vacancy (6−), 4.60 eV for O on Sc (3−), 1.79 eV for interstitial O (−, spin 1/2), 3.59 eV for Sc on Mo (2−, spin 1/2), 7.66 eV for O on Mo (4−), 4.12 eV for the Sc vacancy (2−, spin 1/2), 5.38 eV for O on Sc (2−, spin 1/2), 8.17 eV for O on Mo (3−, spin 1/2), 9.52 eV for Sc on O (3−), 6.76 eV for Sc on O (2−, spin 1/2), 6.87 eV for Mo on O (2−), 11.58 eV for O on Mo (2−), 6.38 eV for Sc on O (−, spin 1), 6.80 eV for Mo on O (−, spin 1/2), 8.72 eV for O on Sc (−) and 13.25 eV for O on Mo (−, spin 1/2). Where a defect costs more at a greater charge, by these energies it never takes that charge with the Fermi level in the gap. For a lower form of the Mo vacancy (6−) and the Mo vacancy (5−) there is only a rough estimate from PBEsol, by which each would pin the Fermi level later. Interstitial O (2−) has 2 Mo at 2.04 to 2.17 Å, 1 Sc at 2.11 Å and 2 O at 2.43 to 2.48 Å, and one O atom has moved 1.0 Å away from it.", "O on Sc (3+), O on Sc (2+) and O on Mo (5+) are left out, since each doesn't hold that charge here, and takes electrons from the valence band or from distant atoms. O on Sc (5−), O on Sc (4−), O on Mo (6−), O on Mo (5−), Mo on O (4−) and Mo on O (3−) are left out, since each doesn't hold that charge here, and gives electrons to the conduction band or to distant atoms. Whether a defect holds a charge was tested only in PBEsol or r²SCAN, so a state that is left out might be held with the Fermi level between r²SCAN's band edge and HSE06's. The n-type limit lies beyond r²SCAN's own band edge, so such a state could pin the Fermi level sooner. A hole or an electron in a wide orbital that is made of a band's own states is taken to move with that band's edge from r²SCAN to HSE06. The formation energies above include that change, which is 0.69 eV for the Sc vacancy (2−, spin 1/2), 1.60 eV for Sc on O (3−) and 0.40 eV for Sc on O (2−, spin 1/2).", "A self-trapped electron in the perfect crystal, which isn't counted here, costs nothing with the Fermi level 0.59 eV below the conduction-band bottom, so by this method it pins the Fermi level there first."]}, "run_times": {"this_property": ["Our DFT code, r²SCAN single point (68 atoms, 8 k-points): 30 s on 4 vCPUs (Intel Xeon 6975P-C).", "Our DFT code, HSE06 single point with band energies (68 atoms, 4 k-points, bands at 4 k-points): 8.2 min on 32 vCPUs (AMD EPYC).", "Our DFT code, r²SCAN single point with band energies (68 atoms, 3×3×3 k-mesh, bands at 4 k-points): 43 s on 4 vCPUs (AMD EPYC 9R45).", "Our DFT code, r²SCAN DFPT Γ-point phonons, permittivity and Born charges with their ground state (68 atoms, 8 k-points, further k-points of its own for the field's response): 12 s on one H100 GPU.", "pydefect, finite-size charge corrections, 178 runs: 2 to 4 s each on 4 vCPUs, summing to 7.1 min.", "Its runs, timed or not, include those on the perfect crystal, and any on an element, but not those behind its hull of competing phases."]}}